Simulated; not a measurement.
{"formula": "K3PmEr2Te6", "space_group": "C2/m", "property": "effective masses", "method": {"name": "r²SCAN+rVV10 without spin–orbit coupling or phonons, as the bare bands' conductivity masses, averaged over each edge's carriers at 300 K", "program": "Our DFT code and BoltzTraP2 26.3.1", "known_error": "We have no test with 4f electrons in the core, and in our tests against HSE06 with spin–orbit coupling, r²SCAN's mean masses were 8% off for the electrons of 12 semiconductors and 13% off for the holes of nine, which were mostly too light."}, "notes": ["A carrier's mass is the harmonic mean over directions.", "The distance to the next band is the least at one k-point, among the states within 0.1 eV of the edge.", "Spin–orbit coupling on its heavy atoms can change the masses markedly.", "Real 4f levels, which are left out, can lie within the gap, and then take the place of a band edge.", "Coordinates of k are in the reciprocal axes of the conventional cell.", "The remaining notes are on the crystal's structure and ground state.", "Pm and Er are calculated as trivalent, with their 4f electrons held in the core, so those moments and levels are left out. Their PAW files are pslibrary's, regenerated with an added f projector that was set by agreement with VASP.", "The gap in r²SCAN+rVV10 is typically 20 to 30% too narrow, by our tests.", "With spin–orbit coupling a gap in r²SCAN+rVV10 is usually too narrow, so it needn't be nearer the real one than the gap without.", "The ground state's values with spin–orbit coupling are our DFT code's without it, plus the changes that VASP finds in r²SCAN, since our DFT code can't add it with our PAW files that hold 4f electrons in the core."], "caution": "The crystal's structure or ground state is in some doubt; see the notes after the results.", "values": {"electron_mass_mₑ": 0.48, "electron_masses_by_direction_mₑ": {"along b": 0.41, "along a": 0.41, "normal to the ab plane": 0.74}, "electron_density_of_states_mass_mₑ": 1.4, "effective_density_of_conduction_states_at_300_K_per_cm3": 4e+19, "conduction_bottom_at": "zone-boundary point k = (0, 1, 0)", "distance_to_the_next_conduction_band_eV": 0.22, "hole_mass_mₑ": 0.52, "hole_masses_by_direction_mₑ": {"along a": 0.37, "along b": 0.38, "normal to the ab plane": 2.2}, "hole_density_of_states_mass_mₑ": 0.98, "effective_density_of_valence_states_at_300_K_per_cm3": 2.5e+19, "valence_top_at": "Γ", "distance_to_the_next_valence_band_eV": 0.0}, "structure": {"cell": {"a": 7.735, "b": 13.398, "c": 8.502, "beta": 107.67}, "sites": [["K", "2a", 0, 0, 0], ["K", "4g", 0, 0.3361, 0], ["Pm", "2d", 0, 0.5, 0.5], ["Er", "4h", 0, 0.1671, 0.5], ["Te", "4i", 0.2288, 0, 0.7112], ["Te", "8j", 0.2416, 0.3293, 0.7123]], "relaxed_in": "r²SCAN+rVV10", "starting_structure": "a calculated one from the Alexandria database"}, "ground_state": {"method": "r²SCAN+rVV10", "program": "our DFT code", "energy_above_hull_meV_per_atom": 2, "magnetic_order_without_4f_moments": "none"}, "notes_on_the_results": {"notes": ["Two bands meet at the valence top, to within 5 meV.", "The remaining notes are on the crystal's structure and ground state.", "The ground state's band edges weren't searched for again with spin–orbit coupling, so its gap with that may be too wide."]}, "run_times": {"this_property": ["Our DFT code, r²SCAN+rVV10 single point with band energies, 6 runs (12 atoms, 3×3×3 k-mesh): from 16 s (bands at 46 k-points) to 42 s (bands at 320 k-points) on 16 vCPUs (Intel Xeon), summing to 2.5 min.", "BoltzTraP2, band interpolation and Boltzmann transport (12 atoms, 6 bands, 718 irreducible k-points): 22 s on 4 vCPUs (Intel Xeon).", "Together these used 42 vCPU-minutes."]}}